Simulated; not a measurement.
{"property": "capture of carriers at a defect's level", "host": "monoclinic HfO₂", "formula": "HfO2", "space_group": "P2_1/c", "defect": "W on a site of Hf next to an interstitial O", "symbol": "W_Hf–O_i", "level": "(+2/+1)", "method": "Every value is calculated by DFT, and not measured, in our plane-wave PAW DFT code. Each is under its method's name: the screened hybrid HSE06; DD-r²SCAN, which is r²SCAN with a share of 1/ε∞ = 0.22 of unscreened exact exchange; the middle-range hybrid HISS; or plain r²SCAN, whose gap is too narrow. The cell has 144 sites, on r²SCAN's lattice, with one mean-value k-point and smooth cutoffs centred on 510 eV (HSE06 and HISS) and 540 eV (DD-r²SCAN and r²SCAN). Each charge's start came from a search of many sites, shapes and spins in r²SCAN and HSE06, on an earlier build, or from further HSE06 relaxations that bettered it. HSE06 relaxed those starts. To find two states that a downhill path joins, one charge's structure is then given the other charge and relaxed. Each method relaxed both states at those spins, and followed each along the line through the minima, with closed shells kept unpolarised. Lower electronic states were searched for at both minima's structures, and not at the other points. The points take a looser SCF tolerance than the default, which moved a test's energy by under 0.2 meV. Where the carrier leaves its orbital on the defect, the difference of the two curves is extended as a straight line. Levels have Kumagai and Oba's correction (Phys. Rev. B 89, 195205), and count from that method's own band edges. The ions beyond the cell are added, as a second vibration that a point charge displaces, to the relaxation energies, Huang–Rhys factors, light, barriers and cross-sections. Cross-sections follow Alkauskas, Yan and Van de Walle (Phys. Rev. B 90, 075202), on each method's anharmonic curves. All take HSE06's electron–phonon coupling with the bands within 26 meV of the edge, uncorrected for the cell's charge, and a point charge's Sommerfeld factor at HSE06's harmonic mean mass. That analysis is by our own code. There is no spin–orbit coupling, dispersion term, vibrational entropy or narrowing of the gap by vibrations.", "lab_check": {"result": "This kind missed most of the marks that were set before it was compared with measurements. Only its levels passed. The figures are HSE06's, mostly for Si, Ge and GaN, and no gate oxide or silicon nitride was checked.", "levels": "Passed in HSE06 and DD-r²SCAN, and missed in the other two. 55 of 57 were found, and missed by 0.13 eV on average (10% of the gap), and by up to 0.67. DD-r²SCAN's missed by 0.13, HISS's by 0.18 and r²SCAN's by 0.28. Differences within a host missed by 0.14 eV, which is 90% of their mean size, though those over 0.2 eV had the right sign in 93% of pairs. The only three in oxides (Ga₂O₃ and ZnO) were all about 0.4 eV too shallow (34 to 71% of their depth). HSE06's gaps of GaN and AlN are 8% too narrow, and the other hybrids' 5 to 16% too wide. Oxides' gaps may be further off.", "relaxation_energies": "Missed. 20 were too large by 0.17 eV on average (53% of the measured mean), as an offset and not a factor, and the other hybrids' were larger still. In GaN about 0.07 eV of that comes from how the measured ones are defined. Changes within a host were good to 28%, and those over 0.1 eV had the right sign in 96% of pairs. Ten phonon energies were 37% too low, largely as they leave out the ions beyond the cell.", "light": "Missed. All 16 energies were too low, by 0.45 eV on average (17%; DD-r²SCAN's missed by 12% and HISS's by 11%) and by up to 1.3 in ZnO, though changes over 0.2 eV within a host all had the right sign. Ten widths in GaN were within 11% on average, but their order was unreliable.", "cross_sections": "Missed badly. 30 of 44 got a value. The 16 that release under three times their relaxation energy were off by a median factor of 10, and by up to 10⁵. The other 14 were off by a median factor of about 6,000, and by up to 10¹⁰ or more, nearly all too low, as were all 7 at attractive centres.", "barriers": "Missed. The cross-sections' own had a value for only 11, which missed by 0.02 eV on average, or as much as their size. Of the 16 classical barriers on the curves, 8 were under 0.1 eV, and the rest were 0.12 to 2.3 eV. So a high barrier or a small cross-section here doesn't show that the real capture is slow."}, "known_error": "A random sample, of 69 levels of 25 defects, was repeated in HSE06 in a cell about twice as large, at one k-point. In gaps over 2 eV the levels moved by 0.3% of the gap on average, the relaxation energies by 1.5% of their mean and the barriers by 5% of theirs. In narrower gaps those were 1.3%, 7% and 27%, the last mostly in a few cases. Cross-sections typically moved under twofold, but at worst by over 10⁵ (in Ge). By the later, fuller set of those repeats, about one in nine distances between the minima, and one in seven Huang–Rhys factors, moved by 10% or more. Searching 26 crossings in all coordinates changed their barriers by about 20% of their mean, and lowered 5 by over 0.1 eV. In a small cell, VASP's HSE06 repeated 172 sums of the two relaxation energies to 0.3% of their mean in the wider gaps, and to 0.5% in the narrower. In one more it ended in another electronic state, and was 55% higher. A barrier that rests on an extended curve is rough. Searching 61 defects again, with three times the random moves, found a lower state at 7 of their 183 stable charges (4%).", "definitions": "Q is the mass-weighted distance along the straight line from the higher charge's minimum (x = 0) to the lower's (x = 1). A charge's relaxation energy is its energy at the other's structure above its own minimum. Its phonon energy is from the cell's curvature along Q about that minimum, and its Huang–Rhys factor counts the phonons in its relaxation. A barrier on the curves is the least classical energy at which the two states meet, with the carrier at its band's edge. Tunnelling or a crossing off the line can make a real activation energy far lower, and a repulsive centre's field adds to it. Marcus's is (released − λ)²/4λ, for the mean relaxation energy λ, where the two are within twofold. A capture is inverted if it releases more than the final charge's relaxation energy. Light's energies are vertical ones, between the level and that band's edge. They're given where they lie in the gap and both charges keep the carrier on the defect, and don't show that it glows. A width is at half height, for a Gaussian. It takes one vibration along the line for all those in the cell, and so is narrower than they would give wherever soft and stiff ones both take part. A cross-section is for direct capture by many phonons alone, into one final structure, and is the coefficient over √(3kT/m), with the density-of-states mass. It leaves out capture through excited or hydrogen-like states, other vibrations, Auger capture and light, so a real one can be far larger. The carrier is taken to be in its band, though many oxides trap holes by themselves. A host's atom between the sites, with an empty site beside it, has sometimes just swung aside by about 1 Å, with its bonds whole. A small v is a vacancy.", "notes_with_values_in_HSE06_unless_they_name_another_method": ["In this host HSE06 traps a hole with no defect, about 0.11 eV from its band's edge. So a defect binds one only by as much as its level is deeper than that.", "Some of these results are doubtful; see the notes after them."], "band_gap_eV": {"HSE06": 5.72, "DD-r²SCAN": 6.58, "HISS": 6.58, "r²SCAN": 4.59}, "level_above_valence_band_eV": {"HSE06": 2.45, "DD-r²SCAN": 2.76, "HISS": 3.05, "r²SCAN": 1.48}, "distance_between_the_minima_u½Å": {"HSE06": 5.62, "DD-r²SCAN": 5.64, "HISS": 5.59, "r²SCAN": 5.76}, "longest_move_of_an_atom_Å": {"HSE06": 0.8, "DD-r²SCAN": 0.81, "HISS": 0.82, "r²SCAN": 0.81}, "part_of_each_relaxation_energy_from_ions_beyond_the_cell_eV": 0.28, "states": [{"charge": 2, "net_spin_μB": 0, "structure_in_HSE06": "One W lies on a 7-fold site of Hf, with 7 O at 1.85 to 2.21 Å. One O lies 0.78 Å from a 3-fold site of O, with 1 O at 1.45 Å and 3 Hf at 2.15 to 2.34 Å. Those two atoms are 4.30 Å apart.", "relaxation_energy_eV": {"HSE06": 2.8, "DD-r²SCAN": 2.9, "HISS": 3.29, "r²SCAN": 2.11}, "phonon_energy_meV": {"HSE06": 37, "DD-r²SCAN": 38, "HISS": 40, "r²SCAN": 35}, "Huang_Rhys_factor": {"HSE06": 70.0, "DD-r²SCAN": 73.0, "HISS": 78.0, "r²SCAN": 56.0}}, {"charge": 1, "net_spin_μB": 1, "structure_in_HSE06": "One O lies between the sites, with 4 O at 2.03 to 2.58 Å and 3 Hf at 2.11 to 2.36 Å. One W lies on a 7-fold site of Hf, with 7 O at 1.87 to 2.28 Å. Those two atoms are 3.72 Å apart.", "relaxation_energy_eV": {"HSE06": 1.31, "DD-r²SCAN": 1.37, "HISS": 1.12, "r²SCAN": 1.61}, "phonon_energy_meV": {"HSE06": 28, "DD-r²SCAN": 29, "HISS": 29, "r²SCAN": 27}, "Huang_Rhys_factor": {"HSE06": 39.0, "DD-r²SCAN": 41.0, "HISS": 32.0, "r²SCAN": 53.0}}], "electron_capture": {"reaction": "W_Hf–O_i(+2) + e⁻ → W_Hf–O_i(+1)", "centre": "attractive", "energy_released_eV": {"HSE06": 3.27, "DD-r²SCAN": 3.82, "HISS": 3.52, "r²SCAN": 3.11}, "barrier_rests_on_an_extended_curve_in": "HSE06, DD-r²SCAN and HISS", "barrier_on_the_curves_eV": {"HSE06": 0.01, "DD-r²SCAN": 0.0, "HISS": 0.03, "r²SCAN": "not found, as the level stops moving"}, "Marcus's_barrier_eV": {"r²SCAN": 0.21}, "emitted_light_eV": {"HSE06": 1.96, "DD-r²SCAN": 2.45, "HISS": 2.41, "r²SCAN": 1.49}, "doubts_on_the_cross_section": "The coupling along the line is very weak, as it is where symmetry forbids it, so other vibrations, or a band just past the edge, may carry the capture. An attractive centre often captures much faster through its hydrogen-like states.", "direct_multiphonon_cross_section_at_300_K_cm²": {"HSE06": 1.9e-15, "DD-r²SCAN": 3.2e-15, "HISS": 1.1e-15}, "its_range_among_the_hybrids_in_decades": 0.5, "in_HSE06": {"coupling_eV_per_u½Å": 0.0017, "coupling_taken_at": "W_Hf–O_i(+1)", "Sommerfeld_factor_at_300_K": 21.0, "coefficient_at_300_K_cm³_per_s": 1.8e-08, "cross_section_cm²": {"150 K": 3.9e-15, "450 K": 1.2e-15}, "its_activation_energy_near_300_K_eV": -0.03}}, "hole_capture": {"reaction": "W_Hf–O_i(+1) + h⁺ → W_Hf–O_i(+2)", "centre": "repulsive", "energy_released_eV": {"HSE06": 2.45, "DD-r²SCAN": 2.76, "HISS": 3.05, "r²SCAN": 1.48}, "barrier_on_the_curves_eV": {"HSE06": 0.03, "DD-r²SCAN": 0.0, "HISS": 0.01}, "Marcus's_barrier_eV": {"r²SCAN": 0.02}, "absorbed_light_that_frees_the_carrier_eV": {"HSE06": 3.76, "DD-r²SCAN": 4.13, "HISS": 4.17, "r²SCAN": 3.09}, "doubts_on_the_cross_section": "In HSE06 and r²SCAN the curves cross close to the minimum at which the coupling was taken, where a coupling that is linear in the move vanishes, so the cross-section may be off tenfold or more, mostly by being too small.", "direct_multiphonon_cross_section_at_300_K_cm²": {"HSE06": 7.4e-19, "r²SCAN": 1.1e-19}, "in_HSE06": {"coupling_eV_per_u½Å": 0.041, "coupling_taken_at": "W_Hf–O_i(+1)", "Sommerfeld_factor_at_300_K": 0.0014, "coefficient_at_300_K_cm³_per_s": 4.9e-12, "cross_section_cm²": {"150 K": 7.1e-20, "450 K": 2.1e-18}, "its_activation_energy_near_300_K_eV": 0.07}}, "agreement_between_methods": {"the_level_lies": {"in the gap's lower half": "HSE06, DD-r²SCAN, HISS and r²SCAN"}, "the_lower_barrier_on_the_curves_is": {"neither, within 0.05 eV or both too high": "HSE06, DD-r²SCAN and HISS"}, "the_electron's_capture_is": {"inverted": "HSE06, DD-r²SCAN, HISS and r²SCAN"}, "the_hole's_capture_is": {"not inverted": "HSE06, DD-r²SCAN, HISS and r²SCAN"}, "range_of_λ_among_the_hybrids_as_percent_of_its_mean": 7}, "atoms_in_HSE06": {"orbital_that_takes_the_carrier": "By Löwdin's projections at x = 0.43 and one k-point, which can make like atoms differ, it has 43% on O1 (mostly p) and 42% on O2 (mostly p), and 1% on the half of the atoms that is furthest from the defect.", "bonds_and_near_distances_that_change_most_Å_from_+2_to_+1": ["Hf3–O1 2.344 → 3.043", "Hf4–O1 2.998 → 2.361", "O2–O1 1.450 → 2.028", "Hf1–O2 2.284 → 2.143", "Hf1–O12 2.152 → 2.275", "Hf2–O7 2.357 → 2.479"], "columns": "atom | place at x = 0, in Å from the defect's middle | move to x = 1, in Å | moments at x = 0 and 1, in μB | Bader charges likewise", "nearest_atoms": ["W1 | 0.30 0.43 2.08 | 0.00 -0.05 0.06 | 0.00 0.00 | 3.24 3.23", "O1 | -0.30 -0.43 -2.08 | 0.10 0.57 0.55 | 0.00 0.55 | -0.73 -0.98", "O2 | 0.33 -1.51 -2.83 | -0.13 0.11 0.03 | 0.00 0.38 | -0.72 -1.12", "O3 | -0.82 -0.89 2.76 | -0.06 0.04 0.18 | 0.00 0.00 | -1.21 -1.21", "O4 | -1.24 1.52 1.82 | 0.04 0.00 -0.01 | 0.00 0.00 | -1.23 -1.24", "O5 | -0.40 -0.18 0.36 | -0.11 -0.25 0.26 | 0.00 0.02 | -1.26 -1.23", "O6 | 0.90 1.82 3.34 | 0.01 0.00 0.04 | 0.00 0.00 | -1.31 -1.33", "O7 | 1.78 -0.56 1.20 | 0.01 0.06 0.03 | 0.00 0.00 | -1.31 -1.29", "O8 | 1.39 -0.53 3.65 | -0.01 -0.01 0.03 | 0.00 0.00 | -1.34 -1.34", "Hf1 | 1.22 0.56 -3.24 | -0.11 -0.04 0.08 | 0.00 0.00 | 2.78 2.77", "O9 | 1.33 1.95 0.86 | -0.01 0.00 0.00 | 0.00 0.00 | -1.37 -1.38", "Hf2 | 0.76 -1.72 -0.59 | -0.07 0.07 -0.09 | 0.00 0.00 | 2.78 2.77", "Hf3 | -1.75 -2.14 -2.76 | 0.00 -0.01 -0.04 | 0.00 0.00 | 2.78 2.77", "O10 | -0.48 1.69 -3.56 | -0.04 0.00 -0.01 | 0.00 0.00 | -1.35 -1.35", "Hf4 | -2.15 0.89 -0.13 | 0.15 -0.07 -0.06 | 0.00 0.01 | 2.78 2.80", "O11 | -0.96 2.35 -0.86 | -0.05 0.12 0.06 | 0.00 0.03 | -1.35 -1.34", "O12 | 2.28 2.04 -4.39 | 0.00 0.00 0.01 | 0.00 0.00 | -1.40 -1.41"]}, "curves_in_HSE06": {"columns": "x | Q in u½Å | the cell's energy in eV above its own minimum, of W_Hf–O_i(+2) | of W_Hf–O_i(+1). Brackets mark a point that the curve leaves out, as one charge's electrons are changing their state there or before it, and a dash one that wasn't obtained.", "points": ["-0.60 | -3.38 | 2.612 | (3.691)", "-0.46 | -2.57 | 1.421 | (2.488)", "-0.31 | -1.77 | 0.627 | (1.680)", "-0.17 | -0.98 | 0.178 | (1.219)", "0.00 | 0.00 | 0.000 | (1.026)", "0.14 | 0.80 | 0.099 | (1.109)", "0.29 | 1.61 | 0.360 | (1.342)", "0.43 | 2.41 | 0.733 | 1.111", "0.57 | 3.21 | 1.171 | 0.603", "0.71 | 4.02 | 1.633 | 0.258", "0.86 | 4.82 | 2.084 | 0.063", "1.00 | 5.62 | 2.511 | 0.000", "1.21 | 6.81 | 3.118 | 0.134", "1.45 | 8.15 | (3.829) | 0.597", "1.69 | 9.52 | (4.507) | 1.301", "2.07 | 11.64 | – | 2.685"]}, "host_crystal": {"primitive_cell_Å": ["5.1136 0.0000 -0.0068", "0.0000 5.1816 0.0000", "-0.8647 0.0000 5.2237"], "supercell_matrix": [[-1, 2, -1], [1, 2, 1], [2, -1, -1]], "nearest_image_Å": 12.4, "means_over_directions_in_r²SCAN": {"optical_permittivity": 4.55, "static_permittivity": 17.6, "mean_longitudinal_optical_phonon_meV": 83}, "masses_of_one_band_and_valley_in_HSE06": {"electron": {"density_of_states": 1.6, "harmonic_mean": 1.3}, "hole": {"density_of_states": 3.1, "harmonic_mean": 2.7}}}, "notes_on_the_results": {"notes_with_values_in_HSE06_unless_they_name_another_method": ["At the other charge's structure W_Hf–O_i(+2) has a lower electronic state than the one whose values are given: by 0.12 eV in HSE06 (net spin 0 μB), 0.27 eV in DD-r²SCAN (net spin 0 μB), 0.37 eV in HISS (net spin 0 μB) and 0.12 eV in r²SCAN (net spin 0 μB).", "In W_Hf–O_i(+2) the parts have moved apart.", "W_Hf–O_i(+1) is never the lowest charge (a negative U), by at least 0.31 eV: +2 and 0 are equal at 1.75 eV from the valence band's edge.", "In HSE06, DD-r²SCAN and HISS the carrier changes its orbital on the defect between the minima. The curves keep to one orbital, so barriers beyond that change are less sure.", "In HSE06, DD-r²SCAN, HISS and r²SCAN an atom moves by over 0.6 Å, so one straight vibration describes the change only roughly.", "In r²SCAN the level stops moving along the line before it reaches the conduction band. An excited state, which an extended curve may follow, or other motions could still take it there, so this doesn't show that electrons are captured slowly.", "In r²SCAN the carrier moves to other atoms on the way to the conduction band, and the curves follow it. Its first orbital might still reach the band."]}, "run_times": ["HSE06 relaxation and search for lower electronic states in our DFT code, 3 runs (145 atoms): 34 to 37 s each on one H100.", "HSE06 in our DFT code: both charges' relaxations, the points of both curves, and the searches for lower electronic states (145 atoms): 350 s on one H100.", "HSE06 relaxation of the perfect supercell, and band edges in the primitive cell, in our DFT code (144 atoms): 19 s on one H200.", "HSE06 electron–phonon couplings with the band edges in our DFT code (145 atoms): 155 s on one H100.", "DD-r²SCAN in our DFT code: both charges' relaxations, the points of both curves, and the searches for lower electronic states (145 atoms): 413 s on one H100.", "DD-r²SCAN relaxation of the perfect supercell, and band edges in the primitive cell, in our DFT code (144 atoms): 17 s on one H200.", "HISS in our DFT code: both charges' relaxations, the points of both curves, and the searches for lower electronic states (145 atoms): 435 s on one H100.", "HISS relaxation of the perfect supercell, and band edges in the primitive cell, in our DFT code (144 atoms): 49 s on one H200.", "r²SCAN in our DFT code: both charges' relaxations, the points of both curves, and the searches for lower electronic states (145 atoms): 1,969 s on 32 vCPUs (AMD EPYC 9755).", "r²SCAN relaxation of the perfect supercell, and band edges in the primitive cell, in our DFT code (144 atoms): 20 s on 32 vCPUs (AMD EPYC)."]}